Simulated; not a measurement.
{"formula": "CsPuSnCl6", "space_group": "C2", "property": "relaxed structure and formation energy", "method": {"name": "r²SCAN+rVV10", "program": "dft", "known_error": "On compounds of Pa to Cm in our tests, with or without rVV10, it missed over 50 measured formation enthalpies by 0.07 to 0.08 eV per atom and 147 volumes by 2.2% on average."}, "notes": ["A learned potential took the relaxation's first steps, and DFT finished it. No distortion of lower symmetry was looked for, except any that an order of spins or orbitals brings, so the crystal may be unstable against one.", "The values with spin–orbit coupling rest on a further run, with no atom moved and the spins started along c. All the others leave it out. With Pa to Cm we haven't tested the coupling's effect on the formation energy against measurement, and it can differ much between functionals and between programs.", "The hull is built from a list of measured and predicted phases of these elements, in the same method. Most of those were relaxed by a learned potential and then loosely by DFT, which in a few left the potential's cell as it was.", "In our tests the cohesive energies of Th to Cm missed by up to 1 eV per atom.", "The density takes Pu's mass number as 244.", "A label such as Cl1 counts that element's sites, in the structure's order.", "Our list of phases has no other structure of this formula, so none was compared.", "A partly filled 5f shell has several states in r²SCAN, and a calculation can end in one that is up to 0.1 eV per atom above the lowest, with another gap and another ranking of the magnetic orders. An order of the 5f electrons can distort a crystal far more here than it really does: in our tests it strained a cubic one by 3.5%.", "The moments on plutonium are the spins alone, without the orbital moment, which opposes the spin and is usually as large or larger. The real moments on plutonium, and their order, may be quite different, or they may vanish. With five 5f electrons plutonium's real moment is about 1 μB at most, and with six it is zero, so a larger spin here doesn't mean a larger real moment.", "Plutonium has no stable isotope, so this crystal is radioactive.", "With spin–orbit coupling a gap in r²SCAN+rVV10 is usually too narrow, so it needn't be nearer the real one than the gap without.", "r²SCAN+rVV10 can choose the wrong magnetic order, or give one to a crystal that really has none."], "caution": "Some of these results are doubtful; see the notes after them.", "values": {"formation_energy_eV_per_atom": -2.003, "energy_above_hull_meV_per_atom": 72, "cohesive_energy_eV_per_atom": 3.76, "band_gap_eV": 1.13, "gap_is_direct": true, "least_direct_gap_eV": 1.13, "density_g_per_cm3": 3.58, "volume_Å3_per_atom": 36.47, "magnetic_order": "ferromagnetic", "kind_of_order_is_decided_in_this_method": false, "net_moment_μB_per_formula_unit": 5.0, "formation_energy_with_spin_orbit_eV_per_atom": -1.987, "band_gap_with_spin_orbit_eV": 0.96, "dimensions_of_bonding": 3, "is_polar": true, "nearest_neighbours_Å": {"Pu–Cl": 2.7, "Sn–Cl": 2.74, "Cs–Cl": 3.43}, "neighbours": {"Cs": "6 Cl (2 at 3.43, 2 at 3.44 and 2 at 3.45 Å) [CsCl₆ octahedron, angles 79 to 100°]", "Pu": "6 Cl (2 at 2.70, 2 at 2.73 and 2 at 2.76 Å) [PuCl₆ octahedron, angles 81 to 101°]", "Sn": "6 Cl (2 at 2.74, 2 at 2.81 and 2 at 2.97 Å) [SnCl₆ octahedron, angles 75 to 103°]", "Cl1": "1 Pu at 2.70 Å, 1 Sn at 2.97 Å and 1 Cs at 3.45 Å", "Cl2": "1 Pu at 2.73 Å, 1 Sn at 2.81 Å and 1 Cs at 3.43 Å", "Cl3": "1 Sn at 2.74 Å, 1 Pu at 2.76 Å and 1 Cs at 3.44 Å"}, "lowest_mixture_of_other_formulas": [{"formula": "CsSnCl3", "space_group": "P2_1/c", "share_of_atoms": 0.556, "formation_energy_eV_per_atom": -1.724, "structure_is_from": "the Materials Project"}, {"formula": "PuCl3", "space_group": "P6_3/m", "share_of_atoms": 0.444, "formation_energy_eV_per_atom": -2.514, "structure_is_from": "the Materials Project"}], "energy_above_that_mixture_meV_per_atom": 72}, "structure": {"cell": {"a": 6.998, "b": 13.374, "c": 7.026, "beta": 93.32}, "sites": [["Cs", "2a", 0, 0, 0], ["Pu", "2b", 0, 0.6628, 0.5], ["Sn", "2b", 0, 0.338, 0.5], ["Cl", "4c", 0.1029, 0.5134, 0.2689], ["Cl", "4c", 0.1608, 0.8024, 0.2759], ["Cl", "4c", 0.1639, 0.1946, 0.284]], "relaxed_in": "r²SCAN+rVV10", "before_relaxation": {"source": "a calculated one from the Alexandria database", "space_group": "P312", "cell": {"a": 7.435, "c": 7.479}, "sites": [["Cs", "1a", 0, 0, 0], ["Pu", "1d", "1/3", "2/3", 0.5], ["Sn", "1f", "2/3", "1/3", 0.5], ["Cl", "6l", 0.013, 0.3815, 0.2942]]}}, "notes_on_the_results": {"notes": ["The lowest orders that were compared lie within 1 meV per magnetic atom of each other, so in this method the crystal would order only below about 10 K, if at all, unless other pairs of spins couple more strongly.", "The crystal's relaxation began in space group P312 with 9 atoms in the primitive cell, and didn't keep that symmetry.", "Through its 6 Cl, Pu shares edges with 3 Sn. Through its 6 Cl, Sn shares edges with 3 Pu. That count leaves out Cs.", "The formation energy is relative to bcc Cs, distorted δ-Pu (not its usual form, antiferromagnetic in r²SCAN+rVV10, unlike the real metal), grey Sn and Cl₂ molecules.", "The magnetic order is undecided, since the lowest states are too close to rank with confidence.", "The starting structure's symmetry leaves electrons in a partly filled degenerate level, so strains that split it were tried too, and led to this state.", "Spin–orbit coupling, which the search of orders leaves out, splits an f shell's levels by itself, so the real crystal may gain nothing by distorting.", "The band gap is direct, at the zone-boundary point k = (0.5, 0.5, 0). Both edges of the gap belong to the majority spin. r²SCAN puts the filled 5f levels of plutonium too high and the empty ones too low, so the real gap may be much wider than r²SCAN's, as it was by 1.5 to 2 eV in our tests of three dioxides. Here k is in the reciprocal axes of the conventional cell.", "A run with spin–orbit coupling can settle in several states, so it was started both afresh and from the saved density of a run without the coupling. The start from the density gives the values with the coupling, since it ended 32 meV per Pu atom below the fresh start, which had a gap of 0.98 eV. These starts can't rule out a still lower state. Each run that read the density was on the DFT code, and its time includes a repeat of the run that saved it."]}, "run_times": {"relaxation_and_ground_state": ["The learned potential PET-OMat, first guess at the structure, which DFT may not use (9 atoms): 8 s on 4 vCPUs (Intel Xeon).", "r²SCAN+rVV10 single point, 7 runs (9 atoms, spin-polarised): from 72 s (4×4×4 k-mesh, light settings) to 2.5 min (48 k-points, light settings) on 4 vCPUs (Intel Xeon), summing to 14 min.", "r²SCAN+rVV10 single point, 11 runs (spin-polarised): from 19 s (18 atoms, 48 k-points, light settings) to 2.2 min (9 atoms, 135 k-points) on 16 vCPUs, summing to 11 min.", "r²SCAN+rVV10 relaxation, 7 runs (spin-polarised): from 34 s (9 atoms, 150 k-points, 2 steps) to 39 min (18 atoms, 18 k-points, 25 steps) on 16 vCPUs, summing to 56 min.", "r²SCAN+rVV10 relaxation, unconverged (9 atoms, 36 k-points, spin-polarised, 30 steps): 6.7 min on 16 vCPUs (AMD EPYC).", "r²SCAN+rVV10 single point with band energies, 3 runs (9 atoms, spin-polarised): from 93 s (3×3×3 k-mesh, bands at 19 k-points) to 3.0 min (135 k-points, bands at 41 k-points) on 16 vCPUs (Intel Xeon), summing to 6.9 min.", "r²SCAN+rVV10+SOC single point with band energies, 2 runs (9 atoms, 3×3×3 k-mesh): 3.7 min (bands at 19 k-points) and 10 min (with a search for the band edges over many further k-points) on 16 vCPUs (Intel Xeon).", "r²SCAN+rVV10+SOC single point with band energies, 2 runs (9 atoms, 3×3×3 k-mesh): 8.8 min (bands at 19 k-points) and 25 min (with a search for the band edges over many further k-points) on 4 vCPUs (Intel Xeon).", "Together these used 28 vCPU-hours."]}}